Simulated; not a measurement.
{"formula": "LaRu2SiAs", "space_group": "I4mm", "property": "electric field gradients and quadrupole couplings", "method": {"name": "r²SCAN", "program": "dft", "known_error": "In our tests on 74 crystals, 83 quadrupole couplings of various elements lay typically 10% from the measured ones, and within 25% four times in five, though small ones can be far off."}, "notes": ["The gradients are for atoms at rest. Vzz is the tensor's principal value of largest size. A coupling is the size of eQVzz/h, for the isotope's tabulated quadrupole moment Q (Stone, IAEA, INDC(NDS)-0833, 2021)."], "caution": "Some of these results are doubtful; see the notes after them.", "values": {"sites": {"La": {"Vzz_1e21_V_per_m2": -11.7, "asymmetry": 0.0, "isotope": "139La", "quadrupole_coupling_size_MHz": 58.1, "highest_NQR_line_MHz": 12.5}, "Ru": {"Vzz_1e21_V_per_m2": -2.57, "asymmetry": 0.44, "isotope": "101Ru", "quadrupole_coupling_size_MHz": 28.5, "highest_NQR_line_MHz": 8.27}, "Si": {"Vzz_1e21_V_per_m2": 4.59, "asymmetry": 0.0}, "As": {"Vzz_1e21_V_per_m2": 6.38, "asymmetry": 0.0, "Vzz_axis": "along c", "isotope": "75As", "quadrupole_coupling_size_MHz": 48.0, "highest_NQR_line_MHz": 24.0}}}, "structure": {"cell": {"a": 4.22, "c": 10.22}, "sites": [["La", "2a", 0, 0, 0], ["Ru", "4b", 0, 0.5, 0.248], ["Si", "2a", 0, 0, 0.6429], ["As", "2a", 0, 0, 0.3691]], "relaxed_in": "r²SCAN", "starting_structure": "a calculated one from the Open Quantum Materials Database"}, "ground_state": {"method": "r²SCAN", "program": "dft", "energy_above_hull_meV_per_atom": 58, "magnetic_order": "none"}, "notes_on_the_results": {"notes": ["By Löwdin's projections, As's p orbital along the axis of Vzz holds 1.13 electrons, and the two across it 1.19 each on average. These counts move charge from anions to cations, so they compare only between sites with like neighbours, and to about 0.03 electron. In our tests an imbalance of under 0.2 electron followed the gradient poorly.", "At La, Ru and Si, a coarser mesh of k-points may change the gradient by up to a quarter, or by 0.04 × 10²¹ V/m² where it is small."]}, "run_times": {"this_property": ["r²SCAN single point with electric field gradients, 2 runs (5 atoms): 23 s (2,025 k-points) and 48 s (4,608 k-points) on 4 vCPUs (AMD EPYC).", "r²SCAN single point (5 atoms, 972 k-points): 19 s on 4 vCPUs (AMD EPYC).", "Together these used 6.0 vCPU-minutes."]}}